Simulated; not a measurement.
{"formula": "NaH2SeI", "space_group": "Pmma", "property": "relaxed structure and formation energy", "method": {"name": "r²SCAN+rVV10", "program": "dft", "known_error": "On layered crystals in our tests, it missed measured formation enthalpies by 0.08 eV per atom and volumes by 1.9% on average. Its competing phases and elements may have used any of our builds. Put on one zero, their energies agreed within 0.13 meV per atom in nine of ten, but about one magnetic run in fifty ended in another state."}, "notes": ["A learned potential took the relaxation's first steps, and DFT finished it. No distortion of lower symmetry was looked for, except any that an order of spins or orbitals brings, so the crystal may be unstable against one.", "The values with spin–orbit coupling rest on a further run, with no atom moved. All the others leave it out.", "The hull is built from a list of measured and predicted phases of these elements, in the same method. Most of those were relaxed by a learned potential and then loosely by DFT, which in a few left the potential's cell as it was.", "The formation energy leaves out zero-point energy, which matters with so much hydrogen.", "Our list of phases has no other structure of this formula, so none was compared.", "The gap in r²SCAN+rVV10 is typically 20 to 30% too narrow, by our tests.", "With spin–orbit coupling a gap in r²SCAN+rVV10 is usually too narrow, so it needn't be nearer the real one than the gap without."], "structure": {"cell": {"a": 8.075, "b": 4.477, "c": 6.817}, "sites": [["Na", "2a", 0, 0, 0], ["H", "4k", 0.25, 0.2338, 0.4844], ["Se", "2e", 0.25, 0, 0.3319], ["I", "2f", 0.25, 0.5, 0.8545]], "relaxed_in": "r²SCAN+rVV10", "before_relaxation": {"source": "a calculated one, made by putting other elements into a structure from the Materials Project or the Crystallography Open Database and relaxing it with the learned potential PET-OMat", "space_group": "Pmma", "cell": {"a": 8.473, "b": 4.621, "c": 6.841}, "sites": [["Na", "2a", 0, 0, 0], ["H", "4k", 0.25, 0.2275, 0.4892], ["Se", "2e", 0.25, 0, 0.3342], ["I", "2f", 0.25, 0.5, 0.8618]]}}, "values": {"formation_energy_eV_per_atom": -0.561, "energy_above_hull_meV_per_atom": 35, "cohesive_energy_eV_per_atom": 2.55, "band_gap_eV": 4.02, "gap_is_direct": false, "least_direct_gap_eV": 4.08, "density_g_per_cm3": 3.11, "volume_Å3_per_atom": 24.65, "magnetic_order": "none", "formation_energy_with_spin_orbit_eV_per_atom": -0.555, "band_gap_with_spin_orbit_eV": 3.82, "least_direct_gap_with_spin_orbit_eV": 3.85, "dimensions_of_bonding": 2, "is_polar": false, "nearest_neighbours_Å": {"H–Se": 1.48, "H–I": 2.79, "Na–Se": 3.03}, "neighbours": {"Na": "2 Se at 3.03 Å and 4 I at 3.17 Å [NaSe₂I₄ octahedron, angles 79 to 101°]", "H": "1 Se at 1.48 Å, facing 1 I at 2.79 Å (Se–H···I 160°)", "Se": "2 H at 1.48 Å (90° apart) and 2 Na at 3.03 Å (Na–Se–Na 83°)", "I": "2 H at 2.79 Å (bonded to other atoms) and 4 Na at 3.17 Å"}, "lowest_mixture_of_other_formulas": [{"formula": "H2Se", "space_group": "Pbcm", "share_of_atoms": 0.6, "formation_energy_eV_per_atom": -0.012, "structure_is_by_analogy": true}, {"formula": "NaI", "space_group": "Fm-3m", "share_of_atoms": 0.4, "formation_energy_eV_per_atom": -1.472, "structure_is_from": "the Materials Project"}], "energy_above_that_mixture_meV_per_atom": 35}, "notes_on_the_results": {"notes": ["Through its 2 Se and 4 I, Na shares faces with 2 Na, edges with 2 Na, and corners with 4 Na (Na–I–Na 144°).", "The strongest bonds, judged by their lengths, form layers, and the shortest contact between those is H–I at 2.79 Å.", "The formation energy is relative to bcc Na, H₂ molecules, trigonal Se and solid I₂.", "No moments survive from a start with parallel spins.", "The band gap is indirect, from a point near k = (0.39, 0, 0) to Γ. The least direct gap lies at Γ. Here k is in the reciprocal axes of the conventional cell."]}, "run_times": {"relaxation_and_ground_state": ["r²SCAN+rVV10 single point, 2 runs (10 atoms): 4 s (24 k-points) and 10 s (54 k-points, spin-polarised) on 4 vCPUs.", "r²SCAN+rVV10 relaxation (10 atoms, 54 k-points, 7 steps): 15 s on 4 vCPUs (Intel Xeon).", "r²SCAN+rVV10 relaxation (10 atoms, 144 k-points, 2 steps): 4 s on 16 vCPUs (AMD EPYC).", "r²SCAN+rVV10 single point with band energies (10 atoms, 54 k-points, bands at 69 k-points): 7 s on 16 vCPUs (Intel Xeon).", "r²SCAN+rVV10 single point with band energies, 2 runs (10 atoms, 54 k-points): 5 s (bands at 7 k-points) and 6 s (bands at 17 k-points) on 4 vCPUs (AMD EPYC).", "r²SCAN+rVV10+SOC single point with band energies, 2 runs (10 atoms, 24 k-points): 4 s (bands at 12 k-points) and 5 s (with a search for the band edges over many further k-points) on 16 vCPUs (AMD EPYC).", "Together these used 8.0 vCPU-minutes."]}}